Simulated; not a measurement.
{"formula": "GaAl(BO3)2", "space_group": "R-3", "property": "effective masses", "method": {"name": "r²SCAN without spin–orbit coupling or phonons, as the bare bands' conductivity masses, averaged over each edge's carriers at 300 K", "program": "The DFT code and BoltzTraP2 26.3.1", "known_error": "In our tests against HSE06 with spin–orbit coupling, r²SCAN's mean masses were 8% off for the electrons of 12 semiconductors and 13% off for the holes of nine, which were mostly too light."}, "notes": ["A carrier's mass is the harmonic mean over directions.", "The distance to the next band is the least at one k-point, among the states within 0.1 eV of the edge.", "The remaining notes are on the crystal's structure and ground state.", "The gap in r²SCAN is typically 20 to 30% too narrow, by our tests."], "values": {"electron_mass_mₑ": 0.85, "electron_masses_by_direction_mₑ": {"in the ab plane": 0.59, "along c": 6.4}, "electron_density_of_states_mass_mₑ": 1.3, "effective_density_of_conduction_states_at_300_K_per_cm3": 3.6e+19, "conduction_bottom_at": "Γ", "distance_to_the_next_conduction_band_eV": 1.26, "hole_mass_mₑ": 2.1, "hole_masses_by_direction_mₑ": {"in the ab plane": 1.9, "along c": 2.6}, "hole_density_of_states_mass_mₑ": 4.5, "effective_density_of_valence_states_at_300_K_per_cm3": 2.4e+20, "valence_top_at": "Γ", "distance_to_the_next_valence_band_eV": 0.0}, "structure": {"cell": {"a": 4.519, "c": 13.97}, "sites": [["Ga", "3a", 0, 0, 0], ["Al", "3b", 0, 0, 0.5], ["B", "6c", 0, 0, 0.2482], ["O", "18f", 0.0094, 0.3092, 0.2482]], "relaxed_in": "r²SCAN", "starting_structure": "a calculated one from the Alexandria database"}, "ground_state": {"method": "r²SCAN", "program": "dft", "energy_above_hull_meV_per_atom": 0, "magnetic_order": "none"}, "notes_on_the_results": {"notes": ["Two bands meet at the valence top."]}, "run_times": {"this_property": ["r²SCAN single point with band energies, 3 runs (10 atoms, 100 k-points): from 5 s (bands at 1 k-point) to 11 s (bands at 258 k-points) on 4 vCPUs (AMD EPYC), summing to 24 s.", "r²SCAN single point with band energies, 3 runs (10 atoms, 100 k-points): from 5 s (bands at 286 k-points) to 9 s (bands at 320 k-points) on 16 vCPUs (AMD EPYC), summing to 20 s.", "BoltzTraP2, band interpolation and Boltzmann transport (10 atoms, 3 bands, 630 irreducible k-points): 14 s on 4 vCPUs (AMD EPYC).", "Together these used 7.9 vCPU-minutes."]}}